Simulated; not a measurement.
{"formula": "Sc2Ni2Zn3", "space_group": "C2/m", "property": "optical response and colour of a metal", "method": {"name": "r²SCAN", "program": "dft", "known_error": "In our tests on 21 metals, its reflectance near 633 nm missed the measured one by 4 percentage points in the median, but by 19 to 28 in copper, TiN and AuAl₂, and in an earlier test by 38 in VN."}, "notes": ["The spectrum is that of independent particles, without local fields or spin–orbit coupling. The free electrons' damping isn't calculated, but taken as 0.1 eV. The transitions between bands are smeared by 0.1 eV, and their lifetimes, which would smooth peaks and dips, are left out.", "A reflectance is a flat surface's at normal incidence, and the colour is that of its mirror reflection in daylight. They and ε are means over polarisations. The film is free-standing and has that mean ε, and the sunlight is AM1.5G. The sphere is far smaller than the wavelength, and a value for a range is a mean over photon energy.", "The lowest plasmon is taken as the first energy at which ε₁ rises through zero with an ε₂ under 2, or under 5 if that zero is sharp. The strongest peak of energy loss can lie far higher. Over 8 eV ε₁ often grazes zero, so the plasmon can be many eV wide, and another zero could have counted. Its energy hasn't been tested against measurement."], "values": {"unscreened_plasma_energy_of_free_electrons_eV": 4.23, "least_unscreened_plasma_energy_over_polarisations_eV": 3.37, "polarisation_of_plasmon_and_onset": "in the direction in which the crystal conducts best", "lowest_plasmon_eV": 13.7, "interband_onset_eV": null, "reflectance_percent": {"450 nm": 52, "550 nm": 51, "633 nm": 56, "650 nm": 56}, "permittivity_at_633_nm": {"ε1": -3.2, "ε2": 16}, "interband_ε2": {"0.5 eV": 76, "0.75 eV": 54, "1 eV": 42, "1.25 eV": 28, "1.5 eV": 20, "2 eV": 16, "3 eV": 14, "5 eV": 6.6}, "plasmonic_quality_−ε1/ε2_at_633_nm": 0.2, "colour_CIELAB": {"L*": 77, "a*": 3, "b*": 1, "C*": 3}, "sunlight_absorbed_by_an_opaque_piece_percent": 38, "daylight_through_a_10_nm_film_percent": 29, "width_of_hyperbolic_range_eV": 0.0, "absorption_of_a_small_sphere_in_water_um2_per_um3": {"400 to 700 nm": 18, "700 to 1350 nm": 5.5}, "mean_interband_ε2_from_800_to_2500_nm": 42}, "structure": {"cell": {"a": 8.818, "b": 3.991, "c": 6.484, "beta": 111.96}, "sites": [["Sc", "4i", 0.3578, 0, 0.2242], ["Ni", "4i", 0.3589, 0, 0.8086], ["Zn", "2a", 0, 0, 0], ["Zn", "4i", 0.1312, 0, 0.4425]], "relaxed_in": "r²SCAN", "starting_structure": "a guess, made by putting other elements into another crystal's structure, and relaxing or resizing it with learned potentials"}, "ground_state": {"method": "r²SCAN", "program": "dft", "energy_above_hull_meV_per_atom": 0, "magnetic_order": "none"}, "notes_on_the_results": {"notes": ["The free electrons' plasma energy is 4.23 eV (5.0 along b, 4.1 at 40° from c and 3.4 at 18° from a). The plasmon is given for light polarised in the direction in which the crystal conducts best. That polarisation's ε₁ first rises through zero at 2.46 eV, but with an ε₂ of 12 that is too damped to count as a plasmon. The lowest zero that is sharp, or has little loss, is the plasmon at 13.70 eV.", "For light polarised in the direction in which the crystal conducts best, the ε₂ of the transitions between bands is already over 1 at 0.3 eV, the lowest energy that is looked at, so no onset is given. A clear window, in which it stays under 1 just above the plasmon, is looked for only where the plasmon lies under 5 eV.", "At 633 nm, by axis, ε is −6.7 + 13i along b, −5.7 + 17i at 32° from c and 2.7 + 18i at 10° from a. Depending on the polarisation, the reflectance runs from 51 to 59%, a contrast of 9 points by the unrounded values.", "The absorption of a small sphere of it in water has no strong, clear peak between 0.5 and 5 eV, but rises to 82 μm² per μm³ by 5 eV. The sphere's plasmon needs ε₁ near −3.5 and a small ε₂.", "From 1.76 eV to 2.61 eV, ε₁ is negative for one polarisation and positive for another, and that is the widest of several such stretches. But to count as hyperbolic it has to be larger in size than ε₂ in both, and no such range is 0.05 eV wide. Within that stretch it comes nearest at 2.28 eV, where ε is −4.5 + 15i at 45° from c and 4.3 + 18i at 23° from a."]}, "run_times": {"this_property": ["r²SCAN single point with independent-particle optics (7 atoms, 576 k-points, 53 empty bands): 34 min on 4 vCPUs (AMD EPYC)."]}}